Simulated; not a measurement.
{"formula": "Sr2CdBiSb", "space_group": "Cmc2_1", "property": "Bader charges", "method": {"name": "r²SCAN+rVV10, with Bader's analysis of the density", "program": "our DFT code", "known_error": "In our tests on over 100 crystals, our DFT code's and VASP's mean charges of an element differed by 0.01 e in the median, and by about 0.3 e at most, in perchlorates, where our DFT code's match a calculation with all the electrons."}, "notes": ["Sites are numbered by element in the order of the structure's list, and are given only where an element's atoms differ by 0.05 e or more.", "A Bader charge is not an oxidation state: in a salt it's usually smaller, and in an alloy it also counts how the atoms share the space.", "Our own script averages the atoms' charges, and gives any maximum of the density on a bond between two like atoms of a non-metal or metalloid to those atoms.", "The values leave out spin–orbit coupling.", "The remaining notes are on the crystal's structure and ground state.", "The ground state's two gaps alone don't show whether spin–orbit coupling has inverted the bands.", "Without spin–orbit coupling, the gap in r²SCAN+rVV10 of a compound of Pb, Bi or Po can be far wider than the real one, as it is in PbTe and Bi₂Te₃.", "With spin–orbit coupling a gap in r²SCAN+rVV10 is usually too narrow, unless the bands are inverted, so it needn't be nearer the real one than the gap without."], "structure": {"cell": {"a": 4.819, "b": 18.21, "c": 7.729}, "sites": [["Sr", "4a", 0, 0.0232, 0], ["Sr", "4a", 0, 0.1988, 0.3156], ["Cd", "4a", 0, 0.4064, 0.1618], ["Bi", "4a", 0, 0.1745, 0.7649], ["Sb", "4a", 0, 0.4343, 0.7841]], "relaxed_in": "r²SCAN+rVV10", "starting_structure": "a calculated one from the Open Quantum Materials Database"}, "values": {"mean_charges_e": {"Sr": 1.4, "Cd": 0.08, "Bi": -1.36, "Sb": -1.51}, "charges_of_unlike_sites_e": {"Sr1": 1.37, "Sr2": 1.42}, "mean_basin_volumes_Å3": {"Sr": 21.6, "Cd": 26.0, "Bi": 53.6, "Sb": 46.7}}, "ground_state": {"method": "r²SCAN+rVV10", "program": "our DFT code", "energy_above_hull_meV_per_atom": 0, "magnetic_order": "none"}, "run_times": {"this_property": ["Our DFT code, r²SCAN+rVV10 single point with Bader charges (10 atoms, 144 k-points): 32 s on 4 vCPUs (AMD EPYC)."]}}